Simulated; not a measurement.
{"formula": "Mg16GaAl12", "space_group": "I-43m", "property": "electric field gradients and quadrupole couplings", "method": {"name": "r²SCAN", "program": "dft", "known_error": "In our tests on 74 crystals, 83 quadrupole couplings of various elements lay typically 10% from the measured ones, and within 25% four times in five, though small ones can be far off."}, "notes": ["The gradients are for atoms at rest. Vzz is the tensor's principal value of largest size. A coupling is the size of eQVzz/h, for the isotope's tabulated quadrupole moment Q (Stone, IAEA, INDC(NDS)-0833, 2021). A site's number counts its element's sites in the structure's order."], "caution": "Some of these results are doubtful; see the notes after them.", "structure": {"cell": {"a": 10.456}, "sites": [["Mg", "8c", 0.1664, 0.1664, 0.1664], ["Mg", "24g", 0.1431, 0.1431, 0.4565], ["Ga", "2a", 0, 0, 0], ["Al", "24g", 0.0912, 0.0912, 0.7233]], "relaxed_in": "r²SCAN", "starting_structure": "a calculated one from the Materials Project"}, "values": {"sites": {"Mg1": {"Vzz_1e21_V_per_m2": 0.25, "asymmetry": 0.0, "isotope": "25Mg", "quadrupole_coupling_size_MHz": 1.18, "highest_NQR_line_MHz": 0.355}, "Mg2": {"Vzz_1e21_V_per_m2": 0.45, "asymmetry": 0.83, "isotope": "25Mg", "quadrupole_coupling_size_MHz": 2.18, "highest_NQR_line_MHz": 0.594}, "Ga": {"Vzz_1e21_V_per_m2": 0.0}, "Al": {"Vzz_1e21_V_per_m2": 0.17, "asymmetry": 0.62, "Vzz_axis": "along ⟨111⟩", "isotope": "27Al", "quadrupole_coupling_size_MHz": 0.586, "highest_NQR_line_MHz": 0.165}}}, "ground_state": {"method": "r²SCAN", "program": "dft", "energy_above_hull_meV_per_atom": 31, "magnetic_order": "none"}, "notes_on_the_results": {"notes": ["At Al, a coarser mesh of k-points changes the gradient by 6%.", "By Löwdin's projections, Al's p orbital along the axis of Vzz holds 1.00 electrons, and the two across it 0.99 each on average. These counts move charge from anions to cations, so they compare only between sites with like neighbours, and to about 0.03 electron. In our tests an imbalance of under 0.2 electron followed the gradient poorly.", "At Mg1 and Mg2, a coarser mesh of k-points may change the gradient by up to a quarter, or by 0.04 × 10²¹ V/m² where it is small.", "Where the asymmetry is near 1, Vzz's sign and axis say little.", "The remaining notes are on the crystal's structure and ground state.", "Another structure of this formula, one from the Materials Project in space group Cm, lies 18 meV per atom below the crystal."]}, "run_times": {"this_property": ["r²SCAN single point with electric field gradients (29 atoms, 6×6×6 k-mesh): 16 s on 16 vCPUs (Intel Xeon).", "r²SCAN single point with electric field gradients (29 atoms, 5×5×5 k-mesh): 29 s on 4 vCPUs (Intel Xeon).", "r²SCAN single point (29 atoms, 6×6×6 k-mesh): 29 s on 16 vCPUs (Intel Xeon).", "Together these used 14 vCPU-minutes."]}}